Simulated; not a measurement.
{"property": "core-level binding energies and their shifts (XPS)", "molecule": "SnI4", "molecule_name": "tin tetraiodide", "structure_from": "One conformer of a single free molecule, which r²SCAN+rVV10 in our DFT code relaxed from the learned potential OrbMol's. Some such vapours are largely dimers, and some of these compounds may never have been made.", "series": ["Core levels of compounds of Sn, as free molecules, changing the ligands", "Core levels of the compounds MI4, as free molecules, changing the central atom M"], "definition": "A binding energy is the energy that takes one electron out of that atom's core shell, with the other electrons relaxed and the nuclei held, as in the main line of an X-ray photoelectron spectrum (XPS). It counts from the vacuum level. A shift is this line less the other, so that a positive one is a higher binding energy. Its initial-state part is the change in the depth of the shell's Kohn–Sham level without a hole, and its final-state part is the rest, which is negative where the hole is better screened. Satellites, multiplets and vibrations are left out.", "method": "Plane-wave PAW DFT in VASP 6.6.1, in r²SCAN, HSE06, RPBE and PBEsol, all on that one structure, with a cutoff of 450 eV, real-space projectors, Gaussian smearing of 0.05 eV and a cube 15 Å wide, with the Coulomb kernel cut off. The PAW files are Sn_d and I. Each energy is the difference of two self-consistent total energies, with and without the hole (ΔSCF). The hole is spherical and has no spin, and the rest of the core is frozen. The runs have no spin. The electron leaves the molecule. With a hole the bands' fillings are held, with few or no empty bands, so VASP's warnings of too few bands and of their order are expected. The energy is minimised until a step gains under 3 meV, or for at most 40 steps (twice, if those still gain over 30), in PBEsol from the ground state's orbitals, and then in each other functional from the last one's. That aims at the state which grows out of the ground state, though where the hole pulls an empty level down, electrons can drift into it. Charges are Bader's, from critic2, and count the hole's own. They're only a rough guide to a shift, since a hole makes its atom's basin swell, and the border between two atoms of one element moves easily.", "scale": "The calculation gives only differences, so each functional is made to match one measured line of each element, which no shift depends on: Sn 3d5/2 at 484.9 eV from the Fermi level in white tin (as given by the X-Ray Data Booklet), with HSE06 made to match r²SCAN on SnMe4 gas instead; I 3d5/2 at 627.56 eV in HI gas (as given by Beach, 1985). ", "known_errors": "Our lab check was on free molecules. r²SCAN missed 90 measured shifts between two gases or two atoms of one by 0.14 eV on average, or 7% of their mean size (HSE06 by 0.16 eV, RPBE by 0.21 eV and PBEsol by 0.17 eV), and by 0.8 at most, and had the right sign in 86 of the 86 of 0.2 eV or more. That met our own marks. The scale of Sn is set in a metallic crystal, and carries over to other materials less well. On such scales r²SCAN's binding energies of gases were off from measurements by -0.1 to +0.1 eV for Sn, -1.2 to -0.3 eV for Ti, -1.1 to -0.3 eV for Cr, +0.3 to +0.4 eV for Fe and +0.2 to +0.9 eV for Co (at most 0.3%), and no other element was tested. A distance between such a line and another element's has that error too, and shifts between like compounds should be surer. On the molecules by which we chose the PAW files, r²SCAN's shifts differed on average from those of all-electron PySCF, whose whole core relaxes, by 0.03 eV for Sn (1%; 5 molecules; 0.17 eV in the final-state part alone) and 0.05 eV for I (1%; 3 molecules; 0.32 eV in the final-state part alone). A line also depends on its structure: bonds 0.02 Å shorter moved one molecule's Hf 4f by 0.22 eV.", "second_code": "PySCF repeated the shifts on the same structures, also with a spherical hole that has no spin, but always in the line's own shell, and with the whole core relaxed. Its r²SCAN has all electrons, scalar relativity (X2C), and Dyall's triple-zeta basis, with its core functions on the hole's atom. That missed 84 of our check's measured shifts by 0.14 eV on average, or 7%, where VASP's r²SCAN missed them by 0.13.", "lines": [{"line": "Sn 3d5/2", "atom": "Sn1", "which_is": "Sn bonded to 4 I", "atoms_like_it_with_itself": 1, "bond_lengths_ang": {"I": [2.68, 2.68, 2.68, 2.68]}, "binding_energy_eV": {"r²SCAN": 493.88, "HSE06": 493.93, "RPBE": 493.54, "PBEsol": 493.64}, "shifts": [{"from": "free SnMe4's Sn bonded to 4 C", "eV": {"r²SCAN": 2.6, "HSE06": 2.65, "RPBE": 2.42, "PBEsol": 2.46}, "initial-state_part_in_r²SCAN_eV": 3.26, "final-state_part_in_r²SCAN_eV": -0.66}], "that_shift_in_PySCF": {"eV": {"r²SCAN": 2.57}}, "in_r²SCAN": {"bader_charge_without_and_with_the_hole_e": [1.27, 1.16]}}, {"line": "I 3d5/2", "atom": "I2", "which_is": "I bonded to Sn", "atoms_like_it_with_itself": 4, "bond_lengths_ang": {"Sn": [2.68]}, "binding_energy_eV": {"r²SCAN": 626.36, "HSE06": 626.38, "RPBE": 626.27, "PBEsol": 626.36}, "shifts": [{"from": "free HI's I bonded to H", "eV": {"r²SCAN": -1.2, "HSE06": -1.18, "RPBE": -1.29, "PBEsol": -1.2}, "initial-state_part_in_r²SCAN_eV": 0.2, "final-state_part_in_r²SCAN_eV": -1.4}], "that_shift_in_PySCF": {"eV": {"r²SCAN": -1.11}}, "in_r²SCAN": {"bader_charge_without_and_with_the_hole_e": [-0.32, 0.23]}}], "agreement_of_the_functionals": {"shifts_whose_sign_they_agree_on": 2, "shifts_whose_sign_they_disagree_on": 0, "their_mean_span": "0.17 eV, or 9% of the shifts' mean size"}, "structure": {"about": "In Å. The atoms with lines are numbered.", "atoms": ["Sn1 0.00 0.00 0.00", "I2 0.19 -1.24 2.36", "I -1.81 -1.25 -1.52", "I 2.38 -0.04 -1.23", "I -0.76 2.54 0.39"]}, "run_times": ["a molecule's ground state and core hole in PySCF, in r²SCAN, 2 runs (5 atoms): 123 to 138 s each on 16 vCPUs (AMD EPYC, Intel Xeon)."]}